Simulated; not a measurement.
{"formula": "Au8Zn3", "space_group": "C2/m", "property": "plasma frequency and Fermi velocity", "method": {"name": "r²SCAN", "program": "The DFT code and BoltzTraP2 26.3.1", "known_error": "In our tests on 28 metals, its plasma frequencies missed the measured ones by 13% in the median and were mostly too high, most of all in the magnets Fe and FeSn, at 1.7 and 2.6 times the measured."}, "notes": ["BoltzTraP2 interpolated the bands from 6944 irreducible k-points. The sums over the Fermi surface are at 300 K, without spin–orbit coupling. The plasma frequency is Drude's, unscreened. All electrons are taken to have one mean free path λ, which isn't calculated. Correlations that make electrons heavier are left out."], "structure": {"cell": {"a": 9.669, "b": 3.629, "c": 10.852, "beta": 106.54}, "sites": [["Au", "4i", 0.2017, 0, 0.2799], ["Au", "4i", 0.2924, 0, 0.9182], ["Au", "4i", 0.3762, 0, 0.5473], ["Au", "4i", 0.4567, 0, 0.1861], ["Zn", "2a", 0, 0, 0], ["Zn", "4i", 0.0906, 0, 0.6356]], "relaxed_in": "r²SCAN", "starting_structure": "a calculated one from the Alexandria database"}, "values": {"plasma_frequency_eV": 7.33, "rms_fermi_velocity_1e5_m_per_s": 12.0, "resistivity_times_mean_free_path_1e-16_ohm_m2": 11.3, "lowest_plasma_frequency_eV": 6.94, "highest_plasma_frequency_eV": 7.96, "resistivity_times_mean_free_path_along_best_axis_1e-16_ohm_m2": 9.75, "resistivity_times_mean_free_path_along_worst_axis_1e-16_ohm_m2": 12.5}, "ground_state": {"method": "r²SCAN", "program": "dft", "energy_above_hull_meV_per_atom": 14, "magnetic_order": "none"}, "notes_on_the_results": {"notes": ["The plasma frequency is 7.96 eV at 8° from a, 7.06 along b and 6.94 at 8° from the normal to the ab plane, with a root mean square of 7.33. On their own k-mesh, these sums have 0.24 states per eV and atom at the Fermi level.", "The resistivity times λ is 9.75 × 10⁻¹⁶ Ω m² at 7° from the normal to the bc plane, 11.9 along b and 12.5 at 7° from c, with a harmonic mean of 11.3."]}, "run_times": {"this_property": ["r²SCAN single point with band energies, 18 runs (11 atoms, 288 k-points): from 13 s (bands at 124 k-points) to 39 s (bands at 868 k-points) on 16 vCPUs (AMD EPYC), summing to 8.2 min.", "BoltzTraP2, band interpolation and Boltzmann transport, 4 runs (11 atoms): from 15 s (6 bands, 124 irreducible k-points) to 35 s (7 bands, 2,378 irreducible k-points) on 4 vCPUs (Intel Xeon), summing to 83 s.", "BoltzTraP2, band interpolation and Boltzmann transport (11 atoms, 7 bands, 6,944 irreducible k-points): 2.3 min on 32 vCPUs (AMD EPYC).", "Together these used 3.5 vCPU-hours."]}}